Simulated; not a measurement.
{"formula": "NaOsH2Cl8", "space_group": "C2/m", "property": "electric field gradients and quadrupole couplings", "method": {"name": "r²SCAN+rVV10", "program": "dft", "known_error": "These runs use the DFT code's usual PAW data, as the ground state did."}, "notes": ["The gradients are for atoms at rest. Vzz is the tensor's principal value of largest size. A coupling is the size of eQVzz/h, for the isotope's tabulated quadrupole moment Q (Stone, IAEA, INDC(NDS)-0833, 2021). A site's number counts its element's sites in the structure's order.", "Spin–orbit coupling is left out, which can move the gradients at and beside Os. In our tests it moved some heavy elements' by next to nothing, and Bi's in Bi₂Se₃ by over half.", "We haven't compared a gradient at Os with measurement, so the known error doesn't cover it.", "The gradients are those of the magnetic state, whose order, uneven filling of the orbitals or slight distortion can give a site a gradient or an asymmetry that the structure's symmetry forbids. Where it makes a site's atoms differ, the largest is given. An NQR line leaves out the hyperfine field of that order, which would split it.", "Our tests had no ²H.", "The gradient at Os depends on how its open d shell is filled, which spin–orbit coupling, left out here, can change. In our tests on four salts of Fe with nearly degenerate d orbitals, the splittings were mostly 1.6 to 3 times too large.", "The remaining notes are on the crystal's structure and ground state.", "Without a U, the gap in r²SCAN+rVV10 of a compound with moments on an open d shell can be several times too narrow.", "With spin–orbit coupling a gap in r²SCAN+rVV10 is usually too narrow, so it needn't be nearer the real one than the gap without.", "The magnetic orders were compared without spin–orbit coupling, which is strong on Os, and can change which is lowest.", "r²SCAN+rVV10 can choose the wrong magnetic order, or give one to a crystal that really has none."], "values": {"sites": {"Na": {"Vzz_1e21_V_per_m2": -0.4, "asymmetry": 0.33, "isotope": "23Na", "quadrupole_coupling_size_MHz": 1.0, "highest_NQR_line_MHz": 0.511}, "Os": {"Vzz_1e21_V_per_m2": -7.31, "asymmetry": 0.5, "Vzz_axis": "along a (towards a neighbouring Cl)", "isotope": "189Os", "quadrupole_coupling_size_MHz": 152, "highest_NQR_line_MHz": 79.1}, "H": {"Vzz_1e21_V_per_m2": 2.15, "asymmetry": 0.03, "isotope": "2H", "quadrupole_coupling_size_MHz": 0.148, "highest_NQR_line_MHz": 0.112}, "Cl1": {"Vzz_1e21_V_per_m2": 17.9, "asymmetry": 0.17, "isotope": "35Cl", "quadrupole_coupling_size_MHz": 35.4, "highest_NQR_line_MHz": 17.8}, "Cl2": {"Vzz_1e21_V_per_m2": 29.3, "asymmetry": 0.14, "isotope": "35Cl", "quadrupole_coupling_size_MHz": 58.0, "highest_NQR_line_MHz": 29.1}, "Cl3": {"Vzz_1e21_V_per_m2": 19.0, "asymmetry": 0.18, "isotope": "35Cl", "quadrupole_coupling_size_MHz": 37.6, "highest_NQR_line_MHz": 18.9}}}, "structure": {"cell": {"a": 9.723, "b": 7.315, "c": 7.646, "beta": 92.44}, "sites": [["Na", "2a", 0, 0, 0], ["Os", "2c", 0, 0, 0.5], ["H", "4i", 0.2812, 0, 0.8087], ["Cl", "4i", 0.2366, 0, 0.5076], ["Cl", "4i", 0.2898, 0, 0.9791], ["Cl", "8j", -0.0033, 0.2258, 0.288]], "relaxed_in": "r²SCAN+rVV10", "starting_structure": "a calculated one from the Alexandria database"}, "ground_state": {"method": "r²SCAN+rVV10", "program": "dft", "energy_above_hull_meV_per_atom": 4, "magnetic_order": "antiferromagnetic"}, "notes_on_the_results": {"notes": ["By Löwdin's projections in the DFT code, Os's d orbitals hold 6.14 electrons, and dxy + dx²−y² − (dxz + dyz)/2 − dz² is −0.05, with z along the axis of Vzz. These counts move charge from anions to cations, so they compare only between sites with like neighbours, and to about 0.03 electron. A positive imbalance makes Vzz more positive, but uneven p orbitals, which aren't counted, often outweigh it."]}, "run_times": {"this_property": ["r²SCAN+rVV10 single point with electric field gradients (24 atoms, 72 k-points, spin-polarised): 72 s on 4 vCPUs (Intel Xeon).", "r²SCAN+rVV10 single point (24 atoms, 72 k-points, spin-polarised): 39 s on 16 vCPUs (Intel Xeon).", "Together these used 15 vCPU-minutes."]}}